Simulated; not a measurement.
{"material": "Fm-3m Ag(100) on P2₁3 CoSi(100)", "family": "joints between two conductors", "design": {"substrate": "CoSi", "film": "Ag", "fit": 1}, "method": "One abrupt interface between two stoichiometric slabs in vacuum, at 0 K, with the film strained to the substrate. Indices are on the axes of each space group's standard setting. Each crystal was relaxed beforehand in r²SCAN+rVV10 in VASP. The learned potential PET-MAD ranked its faces and endings, and with D3 chose the arrangement, and but for magnetic metals and some other magnets set the film's thinning and inner displacements and each slab's far face, which DFT holds as they are. r²SCAN+rVV10 in our DFT code (PAW, 480 eV, dipole correction) relaxed up to 6 Å on each side of the interface, and the same atoms of each slab alone, for up to three pairs of endings. The values are those of the pair with the highest work of separation less the cost of its two cuts, which is the potential's less what the bare slabs gain in DFT.", "check_against_measurements": {"summary": "The works were compared with published values for 30 pairs. The 6 pairs of solid elements, whose values rest on estimated surface energies, were 0.27 J/m² off (root mean square), but the 24 of a metal on a carbide, nitride or boride, mostly measured as liquid drops and then raised by 28% (the median by which the solid metals' calculated surface energies exceed their liquids' measured surface tensions), were 1.3 J/m² too high on average, and their differences hardly beat predicting none (1.15 against 1.26 J/m²). The work functions of 41 faces, nearly all of elements, were 0.31 eV off, and 0.11 eV too low on average. Works between other compounds, and the distance, are unchecked. About a fifth of the library was added after this comparison: most of its magnets, ordered alloys and semimetals, every crystal of over 24 atoms, and those with Pr, Nd or a noble gas.", "properties": {"work of separation": {"bar": "missed, with an error in a change of 1.18 J/m², against a bar of 0.45 and 1.44 for predicting no change", "least_change_taken_as_resolved": "1.45 J/m²"}, "contact potential": {"bar": "missed, with an error in a change of 0.41 eV, against a bar of 0.30 and 0.82 for predicting no change", "least_change_taken_as_resolved": "0.45 eV"}}}, "warnings": ["Nothing tests how far the two crystals would react in time, or whether this interface could be grown. Other faces, endings or oxygen contents can give very different values."], "substrate": {"formula": "CoSi", "space_group": "P2_13", "lattice_lengths_A": [4.376, 4.376, 4.376], "face": "(100)", "cells_in_the_ending": 1, "outer_planes_before_relaxing": "CoSi, CoSi at 0.9 Å, CoSi at 2.2 Å", "on_the_relaxed_bare_face": "each element's outermost atom lies at a depth of 0.0 Å for Si and 0.0 Å for Co", "bare_work_function_eV": 4.6}, "film": {"formula": "Ag", "space_group": "Fm-3m", "lattice_lengths_A": [4.083, 4.083, 4.083], "face": "(100)", "cells_in_the_ending": 1, "outer_planes_before_relaxing": "Ag, Ag at 2.0 Å", "note": "The lattice lengths are the unstrained crystal's, and the bare levels the strained film's.", "bare_work_function_eV": 4.27}, "fit": "9 cells of Ag(100) on 4 of CoSi(100), with [01-1] along [010], in 76.6 Å² and 150 atoms; the film is strained by +1.1% and +1.1% in the plane and −1.5% along its normal", "values": {"work_of_separation_J_per_m2": 2.18, "shortest_distance_across_A": 2.45, "contact_potential_eV": -0.33}, "standard_errors": {}, "definitions": {"work_of_separation_J_per_m2": "The energy to part the interface into two relaxed slabs, with the film still strained.", "shortest_distance_across_A": "The shortest distance between an atom of the substrate and one of the film.", "contact_potential_eV": "The film's work function less the substrate's, on the bare faces that join."}, "search": ["the learned potential PET-MAD, with D3's dispersion, relaxed 32 placings, and has a work of separation of 2.42 J/m² for this one", "CoSi ends, before relaxing and in one cell of its face, in CoSi, CoSi at 0.9 Å, CoSi at 2.2 Å"], "other_endings": [], "bonding": "shortest distance across 2.45 Å (Ag–Si, the film's atom first); contacts within 1.17 times their covalent radii and 0.7 Å of both atoms' shortest: Ag–Si 10.4 per nm² at 2.45–2.92 Å, Ag–Co 18.3 per nm² at 2.51–3.09 Å", "structure": {"cell_A": [[8.752, 0.0, 0.0], [0.0, 8.752, 0.0], [0.0, 0.0, 38.4]], "symbols": "Co Si Si Co Co Si Si Co Co Si Si Co Co Si Si Co Co Si Si Co Co Si Si Co Co Si Si Co Co Si Si Co Co Si Si Co Co Si Si Co Co Si Si Co Co Si Si Co Co Si Si Co Co Si Si Co Co Si Si Co Co Si Si Co Co Si Si Co Co Si Si Co Co Si Si Co Co Si Si Co Co Si Si Co Co Si Si Co Co Si Si Co Co Si Si Co Ag Ag Ag Ag Ag Ag Ag Ag Ag Ag Ag Ag Ag Ag Ag Ag Ag Ag Ag Ag Ag Ag Ag Ag Ag Ag Ag Ag Ag Ag Ag Ag Ag Ag Ag Ag Ag Ag Ag Ag Ag Ag Ag Ag Ag Ag Ag Ag Ag Ag Ag Ag Ag Ag", "substrate_atoms": 96, "positions_from_the_learned_potential_A": [[0.47, 1.76, 7.4], [2.67, 2.56, 7.33], [0.42, 3.94, 7.97], [2.64, 0.42, 8.21], [1.74, 2.65, 9.48], [3.97, 1.77, 9.47], [1.77, 0.41, 10.29], [3.92, 3.9, 10.37], [0.46, 1.72, 11.62], [2.6, 2.59, 11.66], [0.41, 3.97, 12.47], [2.64, 0.46, 12.52], [1.73, 2.64, 13.8], [3.97, 1.78, 13.84], [1.79, 0.41, 14.66], [3.92, 3.91, 14.7], [0.47, 1.71, 15.95], [2.61, 2.59, 16.04], [0.41, 3.94, 16.81], [2.65, 0.47, 16.87], [1.72, 2.61, 18.13], [3.95, 1.77, 18.4], [1.65, 0.4, 18.96], [3.89, 3.99, 18.97], [0.47, 6.13, 7.4], [2.67, 6.94, 7.33], [0.42, 8.32, 7.97], [2.64, 4.79, 8.21], [1.74, 7.03, 9.48], [3.97, 6.15, 9.47], [1.77, 4.78, 10.29], [3.92, 8.28, 10.37], [0.46, 6.1, 11.62], [2.6, 6.97, 11.66], [0.41, 8.34, 12.47], [2.64, 4.83, 12.52], [1.73, 7.02, 13.8], [3.97, 6.15, 13.84], [1.78, 4.78, 14.65], [3.92, 8.29, 14.71], [0.47, 6.09, 15.94], [2.61, 6.97, 16.02], [0.41, 8.33, 16.82], [2.63, 4.84, 16.85], [1.73, 6.98, 18.1], [3.95, 6.15, 18.28], [1.66, 4.76, 18.97], [3.89, 8.3, 19.04], [4.85, 1.76, 7.4], [7.05, 2.56, 7.33], [4.79, 3.94, 7.97], [7.02, 0.42, 8.21], [6.11, 2.65, 9.48], [8.34, 1.77, 9.47], [6.14, 0.41, 10.29], [8.29, 3.9, 10.37], [4.83, 1.72, 11.62], [6.97, 2.59, 11.66], [4.79, 3.97, 12.47], [7.02, 0.46, 12.52], [6.11, 2.64, 13.8], [8.34, 1.78, 13.84], [6.15, 0.41, 14.65], [8.29, 3.91, 14.69], [4.84, 1.71, 15.96], [6.98, 2.6, 16.03], [4.77, 3.96, 16.85], [7.01, 0.47, 16.84], [6.09, 2.61, 18.13], [8.32, 1.75, 18.37], [6.13, 0.39, 18.99], [8.27, 3.96, 18.88], [4.85, 6.13, 7.4], [7.05, 6.94, 7.33], [4.79, 8.32, 7.97], [7.02, 4.79, 8.21], [6.11, 7.03, 9.48], [8.34, 6.15, 9.47], [6.14, 4.78, 10.29], [8.29, 8.28, 10.37], [4.83, 6.1, 11.62], [6.97, 6.97, 11.66], [4.79, 8.34, 12.47], [7.02, 4.83, 12.52], [6.11, 7.02, 13.8], [8.34, 6.15, 13.84], [6.15, 4.78, 14.65], [8.29, 8.29, 14.7], [4.84, 6.09, 15.95], [6.97, 6.98, 16.02], [4.77, 8.35, 16.87], [7.0, 4.84, 16.83], [6.09, 6.99, 18.11], [8.34, 6.13, 18.23], [6.13, 4.76, 18.99], [8.27, 8.27, 18.89], [0.92, 7.58, 31.07], [8.21, 0.28, 29.1], [0.92, 7.58, 27.07], [8.22, 0.26, 25.07], [0.91, 7.5, 23.07], [8.2, 0.3, 21.26], [3.84, 7.58, 31.07], [2.38, 0.28, 29.1], [3.84, 7.58, 27.07], [2.39, 0.27, 25.07], [3.84, 7.5, 23.09], [2.41, 0.31, 21.27], [6.75, 7.58, 31.07], [5.3, 0.28, 29.1], [6.76, 7.58, 27.07], [5.29, 0.27, 25.07], [6.76, 7.5, 23.08], [5.26, 0.31, 21.27], [0.92, 4.66, 31.07], [8.21, 6.11, 29.1], [0.92, 4.66, 27.07], [8.22, 6.09, 25.07], [0.96, 4.69, 22.97], [8.21, 6.1, 20.85], [3.84, 4.66, 31.07], [2.38, 6.11, 29.1], [3.84, 4.66, 27.07], [2.39, 6.09, 25.06], [3.84, 4.67, 22.88], [2.43, 6.28, 20.81], [6.75, 4.66, 31.07], [5.3, 6.11, 29.1], [6.76, 4.66, 27.07], [5.29, 6.09, 25.06], [6.73, 4.69, 22.99], [5.27, 6.28, 20.81], [0.92, 1.74, 31.07], [8.21, 3.2, 29.1], [0.92, 1.74, 27.07], [8.22, 3.23, 25.06], [0.95, 1.77, 23.16], [8.22, 3.09, 21.2], [3.84, 1.74, 31.07], [2.38, 3.2, 29.1], [3.84, 1.74, 27.07], [2.39, 3.25, 25.07], [3.84, 1.84, 23.12], [2.31, 3.11, 20.91], [6.75, 1.74, 31.07], [5.3, 3.2, 29.1], [6.76, 1.74, 27.07], [5.29, 3.25, 25.08], [6.73, 1.77, 23.17], [5.39, 3.12, 20.93]], "relaxed_positions_A": [[0.47, 1.76, 7.4], [2.67, 2.56, 7.33], [0.42, 3.94, 7.97], [2.64, 0.42, 8.21], [1.74, 2.65, 9.48], [3.97, 1.77, 9.47], [1.77, 0.41, 10.29], [3.92, 3.9, 10.37], [0.46, 1.72, 11.62], [2.6, 2.59, 11.66], [0.41, 3.97, 12.47], [2.64, 0.46, 12.52], [1.73, 2.64, 13.8], [3.97, 1.78, 13.84], [1.78, 0.41, 14.66], [3.92, 3.91, 14.71], [0.46, 1.71, 15.98], [2.61, 2.59, 16.05], [0.4, 3.94, 16.83], [2.64, 0.46, 16.9], [1.72, 2.61, 18.16], [3.95, 1.77, 18.38], [1.65, 0.39, 19.0], [3.87, 4.0, 18.98], [0.47, 6.13, 7.4], [2.67, 6.94, 7.33], [0.42, 8.32, 7.97], [2.64, 4.79, 8.21], [1.74, 7.03, 9.48], [3.97, 6.15, 9.47], [1.77, 4.78, 10.29], [3.92, 8.28, 10.37], [0.46, 6.1, 11.62], [2.6, 6.97, 11.66], [0.41, 8.34, 12.47], [2.64, 4.83, 12.52], [1.73, 7.02, 13.8], [3.97, 6.15, 13.84], [1.78, 4.78, 14.65], [3.92, 8.3, 14.71], [0.47, 6.09, 15.97], [2.61, 6.97, 16.03], [0.41, 8.33, 16.84], [2.63, 4.83, 16.88], [1.73, 6.98, 18.14], [3.95, 6.17, 18.29], [1.65, 4.76, 18.98], [3.88, 8.32, 19.08], [4.85, 1.76, 7.4], [7.05, 2.56, 7.33], [4.79, 3.94, 7.97], [7.02, 0.42, 8.21], [6.11, 2.65, 9.48], [8.34, 1.77, 9.47], [6.14, 0.41, 10.29], [8.29, 3.9, 10.37], [4.83, 1.72, 11.62], [6.97, 2.59, 11.66], [4.79, 3.97, 12.47], [7.02, 0.46, 12.52], [6.11, 2.64, 13.8], [8.34, 1.78, 13.84], [6.15, 0.41, 14.66], [8.29, 3.91, 14.7], [4.83, 1.72, 15.99], [6.98, 2.59, 16.04], [4.77, 3.96, 16.86], [7.0, 0.46, 16.87], [6.08, 2.6, 18.16], [8.32, 1.75, 18.38], [6.11, 0.39, 19.01], [8.25, 3.96, 18.93], [4.85, 6.13, 7.4], [7.05, 6.94, 7.33], [4.79, 8.32, 7.97], [7.02, 4.79, 8.21], [6.11, 7.03, 9.48], [8.34, 6.15, 9.47], [6.14, 4.78, 10.29], [8.29, 8.28, 10.37], [4.83, 6.1, 11.62], [6.97, 6.97, 11.66], [4.79, 8.34, 12.47], [7.02, 4.83, 12.52], [6.11, 7.02, 13.8], [8.34, 6.15, 13.84], [6.15, 4.78, 14.65], [8.3, 8.29, 14.71], [4.83, 6.1, 15.97], [6.97, 6.97, 16.03], [4.77, 8.34, 16.89], [7.0, 4.83, 16.86], [6.09, 6.99, 18.14], [8.33, 6.14, 18.26], [6.1, 4.76, 18.99], [8.25, 8.28, 18.93], [0.92, 7.59, 31.15], [8.22, 0.29, 29.18], [0.93, 7.59, 27.16], [8.22, 0.27, 25.13], [0.92, 7.5, 23.12], [8.22, 0.32, 21.34], [3.84, 7.59, 31.15], [2.38, 0.29, 29.18], [3.85, 7.59, 27.16], [2.4, 0.27, 25.13], [3.85, 7.51, 23.14], [2.42, 0.31, 21.33], [6.76, 7.59, 31.15], [5.3, 0.29, 29.18], [6.76, 7.59, 27.16], [5.29, 0.27, 25.13], [6.76, 7.51, 23.12], [5.28, 0.31, 21.32], [0.92, 4.67, 31.15], [8.22, 6.12, 29.18], [0.93, 4.67, 27.16], [8.22, 6.1, 25.14], [0.98, 4.71, 23.04], [8.2, 6.11, 20.95], [3.84, 4.67, 31.15], [2.38, 6.12, 29.18], [3.85, 4.67, 27.16], [2.39, 6.1, 25.12], [3.85, 4.68, 22.93], [2.44, 6.26, 20.88], [6.76, 4.67, 31.15], [5.3, 6.12, 29.18], [6.76, 4.67, 27.16], [5.3, 6.1, 25.12], [6.72, 4.71, 23.05], [5.27, 6.26, 20.88], [0.92, 1.75, 31.15], [8.22, 3.21, 29.18], [0.93, 1.75, 27.16], [8.22, 3.24, 25.13], [0.97, 1.78, 23.23], [8.23, 3.13, 21.3], [3.84, 1.75, 31.15], [2.38, 3.21, 29.18], [3.85, 1.75, 27.16], [2.4, 3.26, 25.14], [3.85, 1.86, 23.15], [2.31, 3.14, 20.98], [6.76, 1.75, 31.15], [5.3, 3.21, 29.18], [6.76, 1.75, 27.16], [5.29, 3.25, 25.15], [6.72, 1.78, 23.23], [5.38, 3.17, 21.0]], "largest_force_eV_per_A": 0.019}, "run_times": ["structure search with the learned potential PET-MAD and D3 (150 atoms): 149 s on 16 vCPUs (Intel Xeon).", "r²SCAN+rVV10 relaxation of a slab in our DFT code, 3 runs (54 to 150 atoms): 44 to 311 s each on 16 vCPUs (AMD EPYC).", "r²SCAN+rVV10 single point of a slab in our DFT code, 3 runs (54 to 150 atoms): 29 to 828 s each on 16 vCPUs (AMD EPYC, Intel Xeon)."]}